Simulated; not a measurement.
{"formula": "WO(Se2O5)(SeO3)", "space_group": "Cc", "property": "effective masses", "method": {"name": "r²SCAN+rVV10 without spin–orbit coupling or phonons, as the bare bands' conductivity masses, averaged over each edge's carriers at 300 K", "program": "The DFT code and BoltzTraP2 26.3.1", "known_error": "We have no test on bands as narrow as its holes', whose masses depend strongly on the functional, and whose real carriers often hop as small polarons, while in our tests the electrons' masses of 12 semiconductors were 8% off HSE06's."}, "notes": ["The layers lie in the bc plane.", "A carrier's mass is the harmonic mean over directions.", "The distance to the next band is the least at one k-point, among the states within 0.1 eV of the edge.", "Spin–orbit coupling on its heavy atoms can change the masses markedly.", "Coordinates of k are in the reciprocal axes of the conventional cell.", "The remaining notes are on the crystal's structure and ground state.", "The gap in r²SCAN+rVV10 is typically 20 to 30% too narrow, by our tests."], "structure": {"cell": {"a": 13.913, "b": 6.462, "c": 9.229, "beta": 115.97}, "sites": [["W", "4a", 0, 0.2431, 0], ["Se", "4a", 0.1051, 0.1721, 0.3981], ["Se", "4a", 0.2577, 0.442, 0.8301], ["Se", "4a", 0.3685, 0.0932, 0.1154], ["O", "4a", -0.0046, 0.1898, 0.1985], ["O", "4a", 0.0242, 0.0412, 0.4697], ["O", "4a", 0.1313, 0.3199, 0.0805], ["O", "4a", 0.179, 0.0062, 0.8753], ["O", "4a", 0.2829, 0.291, 0.7115], ["O", "4a", 0.3426, 0.3411, 0.0447], ["O", "4a", 0.3391, 0.3466, 0.3734], ["O", "4a", 0.4329, 0.0146, 0.0028], ["O", "4a", 0.483, 0.1589, 0.2875]], "relaxed_in": "r²SCAN+rVV10", "starting_structure": "a calculated one from the Alexandria database"}, "values": {"electron_mass_mₑ": 2.4, "electron_masses_by_direction_mₑ": {"at 11° from the normal to the ab plane": 1.2, "at 11° from a": 4.5, "along b": 4.9}, "electron_mass_within_layers_mₑ": 2.0, "electron_density_of_states_mass_mₑ": 2.6, "effective_density_of_conduction_states_at_300_K_per_cm3": 1e+20, "conduction_bottom_at": "zone-boundary point k = (1, 0, 0)", "distance_to_the_next_conduction_band_eV": 0.4, "hole_mass_mₑ": 9.4, "hole_masses_by_direction_mₑ": {"at 5° from a": 4.3, "along b": 19, "at 5° from the normal to the ab plane": 27}, "hole_mass_within_layers_mₑ": 17, "hole_density_of_states_mass_mₑ": 10, "effective_density_of_valence_states_at_300_K_per_cm3": 8.5e+20, "valence_top_at": "Γ", "distance_to_the_next_valence_band_eV": 0.0}, "ground_state": {"method": "r²SCAN+rVV10", "program": "dft", "energy_above_hull_meV_per_atom": 62, "magnetic_order": "none"}, "run_times": {"this_property": ["r²SCAN+rVV10 single point with band energies, 5 runs (26 atoms, 30 k-points): from 42 s (bands at 55 k-points) to 2.7 min (bands at 320 k-points) on 16 vCPUs, summing to 7.3 min.", "BoltzTraP2, band interpolation and Boltzmann transport (26 atoms, 6 bands, 496 irreducible k-points): 4 s on 4 vCPUs (AMD EPYC).", "Together these used 2.0 vCPU-hours."]}}